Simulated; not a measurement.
{"formula": "Rh2Pt3", "space_group": "I4/mmm", "property": "plasma frequency and Fermi velocity", "method": {"name": "r²SCAN", "program": "The DFT code and BoltzTraP2 26.3.1", "known_error": "In our tests on 28 metals, its plasma frequencies missed the measured ones by 13% in the median and were mostly too high, most of all in the magnets Fe and FeSn, at 1.7 and 2.6 times the measured."}, "notes": ["BoltzTraP2 interpolated the bands from 1872 irreducible k-points. The sums over the Fermi surface are at 300 K, without spin–orbit coupling. The plasma frequency is Drude's, unscreened. All electrons are taken to have one mean free path λ, which isn't calculated. Correlations that make electrons heavier are left out.", "These are the figures of the magnetic order that is given, and can change much with that order.", "The remaining notes are on the crystal's structure and ground state.", "The magnetic orders were compared without spin–orbit coupling, which is strong on Rh, and can change which is lowest.", "r²SCAN can give a metal moments that are too large, or that the real one lacks, and can choose the wrong order."], "structure": {"cell": {"a": 2.744, "c": 19.56}, "sites": [["Rh", "4e", 0, 0, 0.4009], ["Pt", "2a", 0, 0, 0], ["Pt", "4e", 0, 0, 0.1976]], "relaxed_in": "r²SCAN", "starting_structure": "a calculated one from the Alexandria database"}, "values": {"plasma_frequency_eV": 6.62, "rms_fermi_velocity_1e5_m_per_s": 4.45, "resistivity_times_mean_free_path_1e-16_ohm_m2": 5.5, "lowest_plasma_frequency_eV": 5.56, "highest_plasma_frequency_eV": 7.09, "resistivity_times_mean_free_path_along_best_axis_1e-16_ohm_m2": 4.58, "resistivity_times_mean_free_path_along_worst_axis_1e-16_ohm_m2": 9.19}, "ground_state": {"method": "r²SCAN", "program": "dft", "energy_above_hull_meV_per_atom": 4, "magnetic_order": "antiferromagnetic"}, "notes_on_the_results": {"notes": ["The plasma frequency is 7.09 eV in the ab plane and 5.56 along c, with a root mean square of 6.62. On their own k-mesh, these sums have 1.24 states per eV and atom at the Fermi level.", "The resistivity times λ is 4.58 × 10⁻¹⁶ Ω m² in the ab plane and 9.19 along c, with a harmonic mean of 5.50."]}, "run_times": {"this_property": ["r²SCAN single point with band energies (5 atoms, 1,323 k-points, bands at 119 k-points, spin-polarised): 37 s on 4 vCPUs (AMD EPYC).", "r²SCAN single point with band energies, 8 runs (5 atoms, 1,323 k-points, spin-polarised): from 16 s (bands at 273 k-points) to 33 s (bands at 624 k-points) on 16 vCPUs (AMD EPYC), summing to 3.5 min.", "BoltzTraP2, band interpolation and Boltzmann transport, 4 runs (5 atoms, 28 bands): from 21 s (119 irreducible k-points) to 66 s (1,872 irreducible k-points) on 4 vCPUs (AMD EPYC), summing to 2.4 min.", "Together these used 68 vCPU-minutes."]}}